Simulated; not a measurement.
{"formula": "SrCaAg2P2", "space_group": "P-3m1", "property": "elastic stiffness", "method": {"name": "r²SCAN, from the stresses under strains of about 1% with the atoms relaxed, at 0 K", "program": "dft", "known_error": "In our tests of r²SCAN on semiconductors and insulators without moments, the bulk modulus was typically 6% from the measured one (167 crystals), and the shear modulus 4%, mostly too high (57)."}, "notes": ["The constants are the independent ones, in Voigt's notation, with x along a and y in the plane of a and b.", "The first three moduli are a polycrystal's, as Hill's means of Reuss's and Voigt's bounds, and they give the sound speeds and the Debye temperature. The hydrostatic bulk modulus is a single crystal's, in the limit of zero pressure. The minimum conductivity is Cahill's estimate of what vibrations alone would carry in the same solid fully disordered, at high temperature, and isn't the crystal's.", "An elastically stable crystal can still have unstable vibrations."], "values": {"bulk_modulus_GPa": 64.8, "shear_modulus_GPa": 38.8, "young_modulus_GPa": 97.1, "poisson_ratio": 0.25, "elastically_stable": true, "elastic_constants_GPa": {"C11": 149, "C12": 57.9, "C13": 30.0, "C33": 83.4, "C44": 33.2, "C14": 5.6}, "density_g_per_cm3": 5.09, "hydrostatic_bulk_modulus_GPa": 60.9, "bulk_modulus_bounds_GPa": [60.9, 68.6], "shear_modulus_bounds_GPa": [37.7, 40.0], "universal_anisotropy_index": 0.44, "bulk_over_shear_modulus": 1.67, "young_moduli_along_x_y_z_GPa": [121, 121, 74.7], "linear_compressibilities_along_x_y_z_per_TPa": [3.45, 3.45, 9.51], "longitudinal_sound_speed_km_per_s": 4.78, "transverse_sound_speed_km_per_s": 2.76, "mean_sound_speed_km_per_s": 3.07, "debye_temperature_K": 326, "minimum_lattice_thermal_conductivity_W_per_m_K": 0.73}, "structure": {"cell": {"a": 4.366, "c": 8.008}, "sites": [["Sr", "1a", 0, 0, 0], ["Ca", "1b", 0, 0, 0.5], ["Ag", "2d", "1/3", "2/3", 0.2678], ["P", "2d", "1/3", "2/3", 0.7399]], "relaxed_in": "r²SCAN", "starting_structure": "a calculated one from the Open Quantum Materials Database"}, "ground_state": {"method": "r²SCAN", "program": "dft", "energy_above_hull_meV_per_atom": 11, "magnetic_order": "none"}, "notes_on_the_results": {"notes": ["The remaining notes are on the crystal's structure and ground state.", "At its size, the gap in r²SCAN is typically 20 to 40% too narrow, by our tests, and can be under half the real one."]}, "run_times": {"this_property": ["r²SCAN relaxation in a fixed cell for the elastic constants, 4 runs (6 atoms, 450 k-points, 3 steps): 13 to 18 s each on 16 vCPUs (AMD EPYC), summing to 60 s."]}}